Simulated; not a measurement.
{"formula": "RbCdPuBr6", "space_group": "P-31c", "property": "effective masses", "method": {"name": "r²SCAN+rVV10 without spin–orbit coupling or phonons, as the bare bands' conductivity masses, averaged over each edge's carriers at 300 K", "program": "The DFT code and BoltzTraP2 26.3.1"}, "notes": ["A carrier's mass is the harmonic mean over directions.", "The distance to the next band is the least at one k-point, among the states within 0.1 eV of the edge.", "The masses are averaged over magnetic domains.", "A density-of-states mass is that of one band with both spins which would hold as many carriers.", "The moments are held in their order, which a real crystal may have lost at 300 K. Another order, even of nearly the same energy, can halve or double a heavy mass.", "Values are capped at 50 mₑ. A heavier mass is only rough, and the interpolation's noise can make it far too light.", "In reality an actinide's 5f bands are much changed by spin–orbit coupling and by correlation, which are left out, so the figures for any edge that is made of them are only a rough guide.", "The remaining notes are on the crystal's structure and ground state.", "A partly filled 5f shell has several states in r²SCAN, and a calculation can end in one that is up to 0.1 eV per atom above the lowest, with another gap and another ranking of the magnetic orders.", "r²SCAN puts the filled 5f levels of plutonium too high and the empty ones too low, so the real gap may be much wider than r²SCAN's, as it was by 1.5 to 2 eV in our tests of three dioxides.", "With spin–orbit coupling a gap in r²SCAN+rVV10 is usually too narrow, so it needn't be nearer the real one than the gap without.", "r²SCAN+rVV10 can choose the wrong magnetic order, or give one to a crystal that really has none."], "caution": "Some of these results are doubtful; see the notes after them.", "values": {"electron_mass_mₑ": "over 50", "electron_masses_by_direction_mₑ": {"in the ab plane": 35, "along c": "over 50"}, "electron_density_of_states_mass_mₑ": 11, "effective_density_of_conduction_states_at_300_K_per_cm3": 9.6e+20, "conduction_bottom_at": "M", "distance_to_the_next_conduction_band_of_its_spin_eV": 0.0, "distance_to_the_conduction_bottom_of_the_other_spin_eV": 1.34, "hole_mass_mₑ": "over 50", "hole_masses_by_direction_mₑ": {"in the ab plane": "over 50", "along c": "over 50"}, "hole_density_of_states_mass_mₑ": 22, "effective_density_of_valence_states_at_300_K_per_cm3": 2.6e+21, "valence_top_at": "L", "distance_to_the_next_valence_band_of_its_spin_eV": 0.0, "distance_to_the_valence_top_of_the_other_spin_eV": 1.73}, "structure": {"cell": {"a": 7.339, "c": 14.301}, "sites": [["Rb", "2b", 0, 0, 0], ["Cd", "2c", "1/3", "2/3", 0.25], ["Pu", "2d", "2/3", "1/3", 0.25], ["Br", "12i", 0.0103, 0.3794, 0.1357]], "relaxed_in": "r²SCAN+rVV10", "starting_structure": "a calculated one from the Alexandria database"}, "ground_state": {"method": "r²SCAN+rVV10", "program": "dft", "energy_above_hull_meV_per_atom": 53, "magnetic_order": "ferromagnetic", "kind_of_order_is_decided_in_this_method": false}, "notes_on_the_results": {"notes": ["Electrons, whose edge lies at M: 35.3 mₑ in the ab plane and 540 along c, with a harmonic mean of 51. Their density-of-states mass, that of one band with both spins which would hold as many carriers as all their valleys do, is 11.4 mₑ. At the edge's own wavevector, the next band of its spin lies 0.01 eV higher. Among the states within 0.1 eV of the edge, that vertical distance falls to zero. The other spin's edge lies about 1.34 eV higher.", "The valence band comes within 0.02 eV of its top at M too.", "Holes, whose edge lies at L: 2300 mₑ in the ab plane and 9800 along c, with a harmonic mean of 3100. Their band comes within 0.02 eV of that edge at M, where the gap counts as direct. Their density-of-states mass, that of one band with both spins which would hold as many carriers as all their valleys do, is 22.2 mₑ. Two bands of one spin meet at the edge, to within 5 meV. The other spin's edge lies about 1.73 eV lower.", "HSE06 puts the valence top at Γ, so the holes' masses may differ from these.", "The gap of these bands, 1.08 eV, is well under HSE06's, 3.45, so their edges may be other states than the real ones, or have other shapes.", "A check of the slopes at some points suggests that the interpolation makes the electrons about 9% too heavy.", "A check of the slopes at some points suggests that the interpolation makes the holes about 8% too heavy.", "The remaining notes are on the crystal's structure and ground state.", "The ground state's moments on plutonium are the spins alone, without the orbital moments that spin–orbit coupling brings. The real moments on plutonium, and their order, may be quite different, or they may vanish.", "The magnetic order is undecided, since the lowest states are too close to rank with confidence. The spins lie 7.3 Å or more apart and hardly couple, so they would be paramagnetic at all but the lowest temperatures.", "A distortion to a lower symmetry strains the crystal by up to 0.4% and shifts atoms by up to 0.03 Å, which is averaged out in the structure that is given."], "on_the_method": {"known_error": "We have no test on magnets or on bands as narrow as its electrons' and holes', whose masses depend strongly on the functional, and whose real carriers often hop as small polarons."}}, "run_times": {"this_property": ["r²SCAN+rVV10 single point with band energies, 4 runs (18 atoms, 60 k-points, spin-polarised): from 89 s (bands at 40 k-points) to 7.2 min (bands at 320 k-points) on 16 vCPUs, summing to 18 min.", "BoltzTraP2, band interpolation and Boltzmann transport (18 atoms, 10 bands, 34 irreducible k-points): 3 s on 4 vCPUs (AMD EPYC).", "Together these used 4.7 vCPU-hours."]}}